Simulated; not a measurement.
{"material": "amorphous Si₀.₆P₀.₄O₂.₂ on monolayer WS₂", "family": "amorphous insulators on monolayer channels", "design": {"channel": "WS2", "host": "Si", "guest": "P", "share": 0.4, "nitrogen": 0}, "what": "one periodic stack of amorphous Si₀.₆P₀.₄O₂.₂ and monolayer WS₂, with two interfaces", "formula": "W12H8O92P16S24Si24", "method": "A stack is periodic, with one perfect trigonal prismatic sheet of 12 formula units between the two faces of a film of the insulator. The film was melted and quenched alone by the learned potential PET-MAD, with every mass set to 25 u, and four hydrogens on each face, which extra anions balance (two H₂O in an oxide). Restraints kept it within 21 Å, the anions apart, and each hydrogen on an anion near its face. That potential, with D3's dispersion, laid the sheet on the film and set the stack's height. Then r²SCAN+rVV10 relaxed its atoms for up to about eight steps at Γ, and r²SCAN at one other k-point lined up the sheet and the film's middle by the potentials at their atoms. The insulator's edges are medians over 6 cells of the glass alone, which PET-MAD quenched and r²SCAN relaxed. They are from PBE0 with 1/ε∞ of exact exchange, in one snapshot of PET-MAD's zero-point and 300 K vibrations. The sheet is cut from the 2H crystal, as r²SCAN+rVV10 relaxes that. Its edges are the free sheet's in HSE06, each moved as spin–orbit coupling moves r²SCAN's. The code is our DFT code, but for the crystal, the spin–orbit shifts and the glass's ε∞, which are VASP's.", "check_against_measurements": {"summary": "This method failed its check, against 20 barriers for holes by photoemission on MoS₂ and WS₂ of one or more layers. A change of insulator was 1.31 eV off (root mean square), where 0.5 was allowed and predicting no change gives 1.28. The values were 1.0 eV off, and the worst, one each of TiO₂ and ZnO, 2.5 eV. Three changes of channel on silica were 0.95 eV off, against 0.57. Six conduction edges by internal photoemission were from 0.4 eV too low to 1.4 eV too high. These figures are from before hydrogen was tethered to the anions in the melt. The channel's gap, which the barrier for electrons subtracts, is unchecked, as are the density, the permittivity and the bonds.", "properties": {}}, "caveats": ["The barriers rest on the dipoles of the film's faces, which the potential and the assumed amount of hydrogen set, and the standard errors leave that out. The potential feels no long-range field, and nothing keeps a film unpolarised. So a stack's barriers are for the film's middle, between faces whose own can differ by 2 eV. An insulator that is grown on a sheet may meet it quite differently, and its screening of the sheet's gap isn't included.", "A stack has a gap if r²SCAN gives it over 0.3 eV at its one k-point. The others are averaged in, and the mean is unsound if they are the majority.", "By our own rule, a cell is partly crystallised if its cations' strongest Bragg peak is over half a perfect crystal's. Glassy ones have 0.15 to 0.4 of it, and some lie between.", "The hybrid's gaps of these glasses can miss those of real films by about 2 eV either way. Silica's is 9.9 eV against a measured 8.9 (Afanas'ev and Stesmans, 2000).", "The quick quench leaves defects in some films, such as molecules of water, or silicon with under four anions."], "against_photoemission": "This very pair wasn't compared. In the check's SiO₂ on monolayer WS₂, the barrier for holes is 0.97 eV above one group's measured value. In the check's SiO₂ on multilayer WS₂, the insulator's conduction edge over the channel's valence edge is 0.59 eV above one group's measured value, and the barrier for holes is 0.85 eV above one group's measured value. This design may miss by another amount.", "this_stack": {"electron_barrier_ev": 4.011, "hole_barrier_ev": 3.664, "r2scan_gap_at_one_k_point_ev": 0.03}, "mean_of_all_stacks": {"electron_barrier_ev": 2.671, "hole_barrier_ev": 4.995, "percent_with_a_gap": 56.25}, "partly_crystallised": false, "strongest_bragg_peak_of_the_cations": 0.211, "closest_pair_across_without_hydrogen": {"atoms": "S–O", "angstrom": 2.89}, "hydrogens_on_no_anion": 0, "oxygens_with_two_or_more_hydrogens": 1, "silicons_with_under_four_anions": 0, "quench_ps": 13.8, "structure_from_learned_potential": {"lattice_angstrom": [[10.97, 0.0, 0.0], [-5.485, 9.5, 0.0], [0.0, 0.0, 27.499]], "sites_fractional": [["W", 0.1551, 0.6572, 0.06], ["S", 0.8226, 0.3237, 0.0036], ["S", 0.8225, 0.3254, 0.1171], ["W", 0.3226, 0.991, 0.0609], ["S", 0.9888, 0.6579, 0.0029], ["S", 0.9892, 0.6577, 0.1164], ["W", 0.1555, 0.1569, 0.0613], ["S", 0.8204, 0.8232, 0.0035], ["S", 0.8203, 0.8231, 0.116], ["W", 0.3215, 0.4905, 0.0611], ["S", 0.9881, 0.1565, 0.0047], ["S", 0.9881, 0.1569, 0.1177], ["W", 0.4882, 0.8236, 0.0603], ["S", 0.1555, 0.4896, 0.0037], ["S", 0.1547, 0.4919, 0.1174], ["W", 0.4893, 0.3241, 0.0611], ["S", 0.157, 0.9922, 0.0041], ["S", 0.1555, 0.9898, 0.1173], ["W", 0.6536, 0.6566, 0.0601], ["S", 0.3228, 0.324, 0.0049], ["S", 0.322, 0.3242, 0.1183], ["W", 0.8206, 0.9902, 0.0606], ["S", 0.4868, 0.656, 0.0037], ["S", 0.4883, 0.658, 0.1175], ["W", 0.6555, 0.1575, 0.0606], ["S", 0.3225, 0.8253, 0.0036], ["S", 0.3211, 0.8229, 0.1167], ["W", 0.8225, 0.4911, 0.0599], ["S", 0.4889, 0.158, 0.0041], ["S", 0.4892, 0.1572, 0.1177], ["W", 0.9889, 0.824, 0.0601], ["S", 0.6545, 0.4901, 0.0036], ["S", 0.6571, 0.4922, 0.1171], ["W", 0.9888, 0.324, 0.0608], ["S", 0.6548, 0.9905, 0.0034], ["S", 0.6539, 0.9905, 0.1174], ["O", 0.7428, 0.7843, 0.6301], ["P", 0.8689, 0.458, 0.2983], ["O", 0.2785, 0.4928, 0.4451], ["O", 0.9014, 0.7275, 0.3842], ["O", 0.1302, 0.0387, 0.2604], ["Si", 0.8849, 0.282, 0.3818], ["Si", 0.044, 0.2016, 0.6671], ["O", 0.6884, 0.2253, 0.6169], ["O", 0.1672, 0.6637, 0.2074], ["O", 0.7698, 0.2825, 0.5214], ["O", 0.3085, 0.9484, 0.3405], ["Si", 0.7906, 0.9461, 0.7689], ["O", 0.2333, 0.5998, 0.3704], ["O", 0.9429, 0.4596, 0.2503], ["O", 0.9699, 0.033, 0.661], ["P", 0.6356, 0.8123, 0.599], ["O", 0.8066, 0.4841, 0.5835], ["O", 0.6783, 0.2048, 0.7073], ["Si", 0.6582, 0.732, 0.8532], ["O", 0.6497, 0.5697, 0.3376], ["O", 0.6494, 0.9482, 0.6109], ["O", 0.751, 0.8606, 0.7187], ["O", 0.5384, 0.8494, 0.3409], ["Si", 0.3494, 0.9128, 0.6814], ["O", 0.3505, 0.9199, 0.2219], ["O", 0.9827, 0.8273, 0.2021], ["O", 0.953, 0.3643, 0.5945], ["O", 0.1263, 0.7977, 0.2713], ["Si", 0.4584, 0.7401, 0.2962], ["O", 0.7525, 0.1681, 0.3388], ["O", 0.8164, 0.729, 0.8528], ["P", 0.0739, 0.9832, 0.8071], ["Si", 0.9344, 0.6407, 0.5737], ["P", 0.3679, 0.0942, 0.3579], ["O", 0.3534, 0.539, 0.6872], ["O", 0.7697, 0.2696, 0.4228], ["O", 0.0495, 0.2852, 0.8283], ["P", 0.3069, 0.9318, 0.79], ["O", 0.6552, 0.3164, 0.9063], ["O", 0.9614, 0.9878, 0.7755], ["O", 0.5381, 0.6748, 0.3982], ["O", 0.5456, 0.3109, 0.6678], ["O", 0.9951, 0.9279, 0.9085], ["Si", 0.1689, 0.2651, 0.8551], ["Si", 0.0395, 0.112, 0.3968], ["O", 0.4986, 0.2835, 0.5509], ["O", 0.0157, 0.7038, 0.6248], ["O", 0.7137, 0.3344, 0.2886], ["O", 0.9758, 0.973, 0.4292], ["O", 0.9045, 0.3529, 0.766], ["P", 0.1776, 0.5323, 0.4173], ["O", 0.1477, 0.4012, 0.5343], ["O", 0.3336, 0.1825, 0.316], ["P", 0.4552, 0.4363, 0.8141], ["O", 0.3508, 0.7741, 0.6646], ["O", 0.6677, 0.9361, 0.4215], ["P", 0.0491, 0.7533, 0.6778], ["O", 0.1655, 0.9436, 0.7743], ["P", 0.5244, 0.3729, 0.5084], ["O", 0.1948, 0.8965, 0.6721], ["O", 0.0464, 0.7446, 0.8699], ["O", 0.2379, 0.7738, 0.8045], ["P", 0.2397, 0.7766, 0.2446], ["O", 0.113, 0.28, 0.6163], ["O", 0.1377, 0.2236, 0.9111], ["O", 0.0438, 0.7894, 0.4637], ["O", 0.3766, 0.9404, 0.7407], ["Si", 0.3469, 0.6342, 0.6438], ["O", 0.1721, 0.1309, 0.8271], ["Si", 0.0412, 0.6472, 0.4794], ["O", 0.168, 0.6346, 0.4561], ["O", 0.31, 0.7342, 0.2843], ["O", 0.8862, 0.5158, 0.4686], ["Si", 0.7291, 0.6962, 0.52], ["Si", 0.9276, 0.8109, 0.4344], ["O", 0.6651, 0.7882, 0.5459], ["O", 0.4339, 0.5867, 0.3097], ["O", 0.9254, 0.2367, 0.6853], ["Si", 0.7636, 0.3521, 0.4691], ["P", 0.9694, 0.8309, 0.8679], ["Si", 0.7971, 0.3339, 0.5766], ["O", 0.2013, 0.5395, 0.614], ["O", 0.7048, 0.8646, 0.8155], ["O", 0.392, 0.4107, 0.7615], ["P", 0.185, 0.1579, 0.3006], ["O", 0.9288, 0.417, 0.3415], ["Si", 0.151, 0.6845, 0.8527], ["Si", 0.2747, 0.4222, 0.7284], ["O", 0.5725, 0.0761, 0.2699], ["Si", 0.0479, 0.4107, 0.7963], ["O", 0.4707, 0.0514, 0.6558], ["O", 0.8942, 0.8169, 0.2911], ["Si", 0.8508, 0.8735, 0.6732], ["O", 0.4076, 0.4085, 0.3844], ["O", 0.5376, 0.1839, 0.3488], ["O", 0.6047, 0.5349, 0.523], ["O", 0.3434, 0.1293, 0.4072], ["O", 0.7837, 0.0861, 0.7625], ["O", 0.4856, 0.6811, 0.6102], ["O", 0.0297, 0.4001, 0.4176], ["O", 0.5574, 0.7963, 0.2476], ["O", 0.8676, 0.5911, 0.3071], ["O", 0.1675, 0.229, 0.4275], ["Si", 0.0306, 0.8683, 0.2587], ["O", 0.0888, 0.0762, 0.345], ["O", 0.0564, 0.6503, 0.5389], ["Si", 0.3137, 0.3679, 0.4335], ["O", 0.8644, 0.7282, 0.5533], ["P", 0.6387, 0.1768, 0.3107], ["O", 0.251, 0.7046, 0.8978], ["O", 0.1852, 0.4721, 0.7617], ["O", 0.7815, 0.7422, 0.4661], ["Si", 0.822, 0.222, 0.7291], ["O", 0.5979, 0.738, 0.9027], ["O", 0.5184, 0.3511, 0.8266], ["P", 0.1063, 0.3971, 0.5843], ["Si", 0.8075, 0.7095, 0.3361], ["O", 0.6173, 0.3586, 0.4679], ["P", 0.632, 0.8346, 0.3823], ["O", 0.9372, 0.7966, 0.6913], ["O", 0.3229, 0.4039, 0.8478], ["O", 0.1707, 0.2651, 0.7071], ["O", 0.0562, 0.6576, 0.7131], ["O", 0.3939, 0.3562, 0.4814], ["O", 0.3876, 0.0321, 0.8278], ["O", 0.1868, 0.2841, 0.2832], ["O", 0.9333, 0.1648, 0.3832], ["O", 0.5545, 0.5979, 0.8169], ["Si", 0.5032, 0.554, 0.3565], ["P", 0.5929, 0.21, 0.6611], ["O", 0.755, 0.8325, 0.3545], ["O", 0.057, 0.5265, 0.8345], ["H", 0.0323, 0.5406, 0.2371], ["H", 0.8974, 0.827, 0.194], ["H", 0.432, 0.9863, 0.2439], ["H", 0.6125, 0.8977, 0.2472], ["H", 0.6513, 0.2292, 0.8984], ["H", 0.3429, 0.713, 0.8948], ["H", 0.086, 0.1229, 0.9179], ["H", 0.6071, 0.3308, 0.879]]}, "structure_after_r2scan": {"lattice_angstrom": [[10.97, 0.0, 0.0], [-5.485, 9.5, 0.0], [0.0, 0.0, 27.499]], "sites_fractional": [["W", 0.1545, 0.5772, 0.0612], ["S", 0.823, 0.2423, 0.0034], ["S", 0.8219, 0.2429, 0.1174], ["W", 0.323, 0.9078, 0.0606], ["S", 0.9896, 0.5766, 0.0034], ["S", 0.9874, 0.5763, 0.1174], ["W", 0.1543, 0.0757, 0.0606], ["S", 0.8217, 0.742, 0.0031], ["S", 0.8197, 0.7397, 0.116], ["W", 0.3219, 0.4077, 0.0607], ["S", 0.9877, 0.0768, 0.0048], ["S", 0.9881, 0.0755, 0.1176], ["W", 0.4914, 0.7445, 0.0604], ["S", 0.1563, 0.4115, 0.0043], ["S", 0.1567, 0.4107, 0.1181], ["W", 0.491, 0.2442, 0.06], ["S", 0.1572, 0.9102, 0.0034], ["S", 0.1572, 0.9095, 0.117], ["W", 0.6525, 0.5748, 0.0596], ["S", 0.3221, 0.2421, 0.0036], ["S", 0.3227, 0.2417, 0.1174], ["W", 0.8213, 0.9077, 0.0603], ["S", 0.4867, 0.5755, 0.0032], ["S", 0.4887, 0.576, 0.1173], ["W", 0.6545, 0.0763, 0.0603], ["S", 0.323, 0.7419, 0.0041], ["S", 0.3239, 0.743, 0.1177], ["W", 0.8221, 0.4082, 0.0601], ["S", 0.4885, 0.0756, 0.0033], ["S", 0.4894, 0.0769, 0.1172], ["W", 0.9909, 0.7444, 0.0602], ["S", 0.656, 0.4093, 0.0029], ["S", 0.6561, 0.4101, 0.117], ["W", 0.9909, 0.2452, 0.061], ["S", 0.6562, 0.9099, 0.0032], ["S", 0.6563, 0.9104, 0.1175], ["O", 0.7416, 0.7928, 0.632], ["P", 0.873, 0.4891, 0.298], ["O", 0.2854, 0.5257, 0.4447], ["O", 0.9025, 0.7554, 0.3855], ["O", 0.1255, 0.0794, 0.2598], ["Si", 0.8938, 0.3118, 0.3799], ["Si", 0.0416, 0.2145, 0.6673], ["O", 0.687, 0.2403, 0.6139], ["O", 0.1581, 0.6987, 0.2115], ["O", 0.7736, 0.3007, 0.5187], ["O", 0.3174, 0.9676, 0.3539], ["Si", 0.7854, 0.96, 0.7696], ["O", 0.2403, 0.6309, 0.3697], ["O", 0.9426, 0.4927, 0.2492], ["O", 0.9674, 0.0455, 0.662], ["P", 0.6368, 0.8266, 0.6022], ["O", 0.8059, 0.5, 0.5798], ["O", 0.6781, 0.2234, 0.7046], ["Si", 0.6533, 0.7452, 0.8538], ["O", 0.6515, 0.6023, 0.3363], ["O", 0.6534, 0.9621, 0.6165], ["O", 0.7496, 0.871, 0.7202], ["O", 0.547, 0.8878, 0.3411], ["Si", 0.348, 0.9281, 0.6799], ["O", 0.3491, 0.9529, 0.2189], ["O", 0.983, 0.8681, 0.2025], ["O", 0.9534, 0.3822, 0.5937], ["O", 0.1387, 0.8511, 0.2749], ["Si", 0.4654, 0.7828, 0.2953], ["O", 0.7628, 0.1975, 0.3361], ["O", 0.811, 0.7418, 0.8527], ["P", 0.0695, 0.9995, 0.8073], ["Si", 0.9353, 0.658, 0.574], ["P", 0.3795, 0.1216, 0.3598], ["O", 0.3543, 0.5544, 0.6889], ["O", 0.7773, 0.2982, 0.4205], ["O", 0.0449, 0.2989, 0.829], ["P", 0.3019, 0.9485, 0.7886], ["O", 0.5989, 0.2441, 0.9024], ["O", 0.9578, 0.0082, 0.7766], ["O", 0.5385, 0.7061, 0.3967], ["O", 0.5439, 0.3264, 0.6639], ["O", 0.9902, 0.9387, 0.9091], ["Si", 0.1636, 0.2789, 0.8565], ["Si", 0.0462, 0.1411, 0.3979], ["O", 0.4968, 0.3013, 0.5468], ["O", 0.0059, 0.7034, 0.6275], ["O", 0.7158, 0.3651, 0.2899], ["O", 0.9808, 0.0025, 0.4306], ["O", 0.8995, 0.3646, 0.7661], ["P", 0.1837, 0.5633, 0.4168], ["O", 0.1503, 0.4177, 0.5346], ["O", 0.3369, 0.1853, 0.3133], ["P", 0.4501, 0.4503, 0.8159], ["O", 0.3509, 0.7884, 0.6653], ["O", 0.672, 0.9651, 0.4226], ["P", 0.0492, 0.7667, 0.6785], ["O", 0.1609, 0.9617, 0.7737], ["P", 0.5314, 0.3992, 0.5064], ["O", 0.1929, 0.9092, 0.6687], ["O", 0.0408, 0.7579, 0.8688], ["O", 0.2319, 0.7907, 0.8029], ["P", 0.2403, 0.8163, 0.246], ["O", 0.1079, 0.2912, 0.6159], ["O", 0.1301, 0.2355, 0.9122], ["O", 0.0456, 0.8163, 0.465], ["O", 0.371, 0.9573, 0.7391], ["Si", 0.3468, 0.6479, 0.645], ["O", 0.1689, 0.1461, 0.8281], ["Si", 0.0459, 0.675, 0.4801], ["O", 0.1723, 0.6648, 0.4551], ["O", 0.317, 0.78, 0.2853], ["O", 0.8926, 0.5412, 0.4691], ["Si", 0.7347, 0.7207, 0.5219], ["Si", 0.9301, 0.8392, 0.4358], ["O", 0.668, 0.8093, 0.5484], ["O", 0.4412, 0.6284, 0.307], ["O", 0.924, 0.2505, 0.6856], ["Si", 0.7702, 0.3774, 0.4678], ["P", 0.9641, 0.8446, 0.8676], ["Si", 0.7981, 0.3505, 0.5744], ["O", 0.201, 0.5514, 0.6155], ["O", 0.7007, 0.8793, 0.8165], ["O", 0.3862, 0.4209, 0.7633], ["P", 0.1937, 0.185, 0.3034], ["O", 0.9369, 0.4469, 0.3398], ["Si", 0.1474, 0.7012, 0.8512], ["Si", 0.2722, 0.4349, 0.7291], ["O", 0.576, 0.1073, 0.2691], ["Si", 0.0435, 0.4234, 0.7964], ["O", 0.4702, 0.0663, 0.6543], ["O", 0.8957, 0.8474, 0.2917], ["Si", 0.8499, 0.8855, 0.6748], ["O", 0.4068, 0.4401, 0.381], ["O", 0.5458, 0.2065, 0.3501], ["O", 0.6146, 0.558, 0.5242], ["O", 0.3549, 0.1706, 0.4071], ["O", 0.7735, 0.0967, 0.761], ["O", 0.486, 0.6954, 0.6114], ["O", 0.0375, 0.4297, 0.4161], ["O", 0.5616, 0.8426, 0.2466], ["O", 0.872, 0.6217, 0.3084], ["O", 0.1736, 0.2599, 0.4285], ["Si", 0.0319, 0.9074, 0.2588], ["O", 0.1008, 0.1007, 0.3477], ["O", 0.0614, 0.6754, 0.5395], ["Si", 0.3201, 0.401, 0.4319], ["O", 0.8697, 0.7514, 0.5553], ["P", 0.6468, 0.2063, 0.3098], ["O", 0.2498, 0.7261, 0.8958], ["O", 0.1806, 0.4833, 0.7617], ["O", 0.785, 0.7718, 0.4679], ["Si", 0.8175, 0.2357, 0.7284], ["O", 0.592, 0.7476, 0.9035], ["O", 0.5146, 0.3672, 0.8294], ["P", 0.1063, 0.4117, 0.5846], ["Si", 0.8112, 0.7393, 0.3368], ["O", 0.6257, 0.3868, 0.466], ["P", 0.6364, 0.8662, 0.3823], ["O", 0.9396, 0.8122, 0.6926], ["O", 0.3172, 0.4185, 0.8492], ["O", 0.1695, 0.2788, 0.7067], ["O", 0.0626, 0.6785, 0.7155], ["O", 0.4077, 0.3945, 0.4781], ["O", 0.3848, 0.0492, 0.826], ["O", 0.2131, 0.3239, 0.2936], ["O", 0.9426, 0.1942, 0.3809], ["O", 0.5482, 0.6125, 0.8172], ["Si", 0.5038, 0.5875, 0.3538], ["P", 0.5919, 0.2257, 0.6583], ["O", 0.7606, 0.8646, 0.3558], ["O", 0.0551, 0.5422, 0.8337], ["H", 0.0326, 0.5785, 0.2364], ["H", 0.8904, 0.7864, 0.2004], ["H", 0.4321, 0.0208, 0.239], ["H", 0.6052, 0.9441, 0.2446], ["H", 0.5348, 0.1667, 0.8813], ["H", 0.3414, 0.7332, 0.8939], ["H", 0.079, 0.1345, 0.9188], ["H", 0.6038, 0.3236, 0.8855]]}, "definitions": "The barrier for holes is the channel's valence edge less the insulator's, and that for electrons is the insulator's conduction edge less the channel's. By our own rule, the glass's valence edge passes over one filled level for every 20 anions, which in oxides usually puts it 0.2 to 0.7 eV under the highest, and with nitrogen can put it further. Its conduction edge passes over up to as many empty levels that are spread over fewer than ten atoms.", "run_times": ["r²SCAN and HSE06 on the channel in our DFT code, 2 runs (3 to 12 atoms): 22 to 28 s each on 16 vCPUs (AMD EPYC, Intel Xeon).", "melt, quench and vibrations of the glass with PET-MAD, 6 runs (112 atoms): 1,747 to 2,928 s each on 4 vCPUs (AMD EPYC).", "r²SCAN relaxation of the glass in our DFT code, 6 runs (112 atoms): 203 to 771 s each on 16 vCPUs (AMD EPYC, Intel Xeon).", "levels of the glass in our DFT code, once with HSE06 and twice with dielectric-dependent PBE0, 6 runs (112 atoms): 220 to 717 s each on 16 vCPUs (AMD EPYC, Intel Xeon).", "melt and quench of the film with PET-MAD, 16 runs (140 atoms): 918 to 2,385 s each on 4 vCPUs (AMD EPYC, Intel Xeon).", "relaxation of the sheet on the film with PET-MAD and D3, 16 runs (176 atoms): 372 to 1,249 s each on 4 vCPUs (AMD EPYC, Intel Xeon).", "r²SCAN+rVV10 relaxation of the stack in our DFT code, 16 runs (176 atoms): 63 to 156 s each on 16 vCPUs (AMD EPYC)."]}